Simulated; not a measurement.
{"formula": "YPdAgIn", "space_group": "F-43m", "property": "plasma frequency and Fermi velocity", "method": {"name": "r²SCAN", "program": "The DFT code and BoltzTraP2 26.3.1", "known_error": "In our tests on 28 metals, its plasma frequencies missed the measured ones by 13% in the median and were mostly too high, most of all in the magnets Fe and FeSn, at 1.7 and 2.6 times the measured."}, "notes": ["BoltzTraP2 interpolated the bands from 220 irreducible k-points. The sums over the Fermi surface are at 300 K, without spin–orbit coupling. The plasma frequency is Drude's, unscreened. All electrons are taken to have one mean free path λ, which isn't calculated. Correlations that make electrons heavier are left out."], "values": {"plasma_frequency_eV": 5.32, "rms_fermi_velocity_1e5_m_per_s": 6.42, "resistivity_times_mean_free_path_1e-16_ohm_m2": 11.8}, "structure": {"cell": {"a": 6.854}, "sites": [["Y", "4a", 0, 0, 0], ["Pd", "4c", 0.25, 0.25, 0.25], ["Ag", "4d", 0.75, 0.75, 0.75], ["In", "4b", 0.5, 0.5, 0.5]], "relaxed_in": "r²SCAN", "starting_structure": "a calculated one from the Open Quantum Materials Database"}, "ground_state": {"method": "r²SCAN", "program": "dft", "energy_above_hull_meV_per_atom": 60, "magnetic_order": "none"}, "notes_on_the_results": {"notes": ["On their own k-mesh, these sums have 0.53 states per eV and atom at the Fermi level."]}, "run_times": {"this_property": ["r²SCAN single point with band energies, 5 runs (4 atoms, 8×8×8 k-mesh): from 7 s (bands at 45 k-points) to 25 s (bands at 320 k-points) on 4 vCPUs (AMD EPYC), summing to 79 s.", "BoltzTraP2, band interpolation and Boltzmann transport, 3 runs (4 atoms, 4 bands): from 7 s (104 irreducible k-points) to 10 s (220 irreducible k-points) on 4 vCPUs (AMD EPYC), summing to 26 s.", "Together these used 7.0 vCPU-minutes."]}}